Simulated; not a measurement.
{"material": "amorphous SiO₂/largely crystalline HfO₂ with an oxide layer of 50% P and 50% Zr", "family": "dipole layers between amorphous silica and largely crystalline hafnia", "design": {"dopant": "Zr", "codopant": "P", "share": 50}, "added_cations_1e14_per_cm2": {"P": 3.63, "Zr": 3.63}, "method": "Learned potentials made this structure. NEP89 quenched the two films, and PET-MAD relaxed them, and then, with every mass set to 25 u, melted the middle of the stack at 5000 K, held it at 3200 K for 4.5 ps, cooled it to 1400 K in 9 ps and then to 100 K, and relaxed it. r²SCAN at 500 eV (PAW, Γ point, dipole correction) then relaxed it for up to 12 steps, towards 0.12 eV/Å. Atoms tagged 0 stayed where the potentials put them, and those tagged 2 moved as one body. The undoped stacks' and crystalline oxides' values were calculated beforehand in the DFT code, with the same PAW files. A threshold shift is the vacuum step of a blank, which is the same stack with a layer of HfO₂, less this stack's. In trials with P alone, no chain of bonds joined the silica to the hafnia in 3 of 16 cells. The shift of such a cell is that of two separate faces with the oxide between them, and not of a bonded gate stack.", "check_against_measurements": "This method missed its check: for six elements, differences between mean shifts were 0.32 V off, where 0.25 was allowed and predicting no change gives 0.44. That supports a large change's direction, and not its size. The other quantities are unchecked. No measured shift was compared for P. No measured shift was compared for Zr.", "limits": "There is no silicon channel, gate metal or fixed charge, and the layer was put at the interface by hand. The potentials have no explicit long-range electrostatics. PET-MAD's energies favour large dipoles more than r²SCAN's do, so it probably exaggerates differences between layers. The slab's free faces can set its gap. The melt's height is fixed by an assumed volume for each oxide, which the added thickness mostly repeats.", "note": "This is one small glass. Its step scatters from glass to glass by 0.6 to 1.2 V, depending on the layer, so only the mean of many is a prediction. A state's shares are as the DFT code divides it among the atoms, and another division would give other shares.", "zero_of_the_shifts": "The blank only adds HfO₂ to HfO₂, which should shift nothing, yet its vacuum step lies 0.26 ± 0.05 V from that of the stack with no layer, for an unknown cause. So the zero of these shifts is unsure by about that much, and those from the blank were mostly more negative than the measured ones.", "threshold_shift_of_all_cells_V": {"mean": -0.347, "standard_error": 0.082, "cells": 127, "mean_from_the_stack_with_no_layer": -0.082}, "r2SCAN": {"vacuum_step_hafnia_less_silica_eV": -1.171, "slab_gap_eV": 4.04, "highest_filled_state_shares": {"O": 0.95, "Si": 0.0, "Hf": 0.03, "Zr": 0.01, "P": 0.0}, "lowest_empty_state_shares": {"O": 0.39, "Si": 0.0, "Hf": 0.54, "Zr": 0.06, "P": 0.0}, "threshold_shift_V": 0.144, "largest_force_left_eV_per_angstrom": 0.106, "dopants": {"P": {"effective_coordination_number": 3.96, "oxygen_bond_angstrom": 1.542, "share_of_its_oxygens_on_Si": 0.25, "share_of_its_oxygens_on_Hf": 0.5}, "Zr": {"effective_coordination_number": 5.37, "oxygen_bond_angstrom": 2.082, "share_of_its_oxygens_on_Si": 0.05, "share_of_its_oxygens_on_Hf": 0.73}}, "Si_O_Si_bridges": 45, "oxygens_on_one_Si": 6, "O_O_bonds": 0}, "structure_from_the_learned_potentials": {"cell_angstrom": [10.5, 10.5, 30.0], "elements": "O Si O Si O O O O O O Si O Si O O O O Si O Si O O O Si O O Si O O O O Si Si Si O O Si O Si O O O O O O O Si Si Si O Si O Si Si O Si O O O O Si O Si Si O O O O O O Si O O Hf O O O O O O O Hf O O Hf O O Hf Hf Hf Hf O O O O O Hf O O O O O Hf O Hf Hf Hf O Hf O Hf Hf O O O Hf O Hf Hf O O O O Hf O O O O O O Hf O O Hf O O Hf O O Hf Hf O O O O Zr O O O O O O O O O P P O O P O O O O O O Zr Zr Zr P", "tags": "10001100010110110101101110011001111100011100111000100111100001000000010011211212221112221112221121211221212112211211211221221222211222112112221111111111111111111111111111", "positions_angstrom": [[1.111, 3.761, 9.856], [8.499, 0.38, 6.629], [6.005, 5.307, 8.222], [9.253, 5.872, 7.164], [6.531, 2.423, 12.292], [7.032, 3.498, 9.978], [2.183, 1.842, 8.41], [8.112, 10.235, 8.072], [0.698, 2.908, 6.49], [6.264, 8.965, 9.538], [9.8, 2.844, 7.337], [10.45, 4.854, 14.735], [0.997, 2.197, 9.482], [5.594, 0.103, 7.603], [1.252, 6.26, 10.386], [8.856, 1.896, 11.275], [1.512, 9.627, 8.079], [6.454, 7.906, 10.729], [10.091, 1.973, 8.673], [9.095, 6.773, 10.038], [4.571, 4.477, 10.149], [7.318, 10.379, 5.617], [6.703, 0.951, 10.001], [4.537, 5.516, 11.446], [6.917, 8.796, 12.062], [7.854, 5.862, 6.332], [1.434, 7.113, 6.315], [10.106, 10.289, 12.354], [2.762, 8.292, 10.075], [1.994, 0.681, 6.05], [9.397, 4.352, 7.703], [10.212, 8.7, 12.093], [10.211, 1.373, 12.001], [0.584, 4.883, 10.875], [1.234, 8.13, 12.29], [5.232, 6.937, 11.056], [5.011, 2.874, 6.414], [5.503, 6.865, 6.114], [4.252, 7.87, 6.122], [7.572, 6.81, 10.485], [9.764, 8.15, 10.635], [0.925, 1.413, 10.894], [9.069, 6.907, 8.428], [4.816, 9.271, 5.406], [6.911, 6.99, 13.775], [3.147, 6.224, 11.945], [6.11, 3.562, 13.373], [2.5, 8.381, 8.47], [2.096, 2.129, 6.806], [8.59, 2.023, 6.607], [2.156, 7.286, 11.218], [5.71, 4.23, 5.833], [5.738, 3.947, 9.098], [0.76, 3.688, 13.82], [9.042, 4.953, 16.756], [7.307, 2.174, 10.889], [9.537, 5.32, 10.647], [1.685, 7.072, 7.935], [0.053, 6.23, 6.196], [9.991, 10.393, 6.323], [1.025, 9.971, 6.549], [5.034, 4.592, 12.678], [6.66, 10.376, 8.785], [6.28, 5.552, 6.621], [3.852, 8.416, 7.589], [5.303, 1.534, 5.532], [3.381, 3.003, 6.38], [5.571, 2.79, 7.959], [1.128, 8.597, 5.72], [0.927, 4.478, 12.4], [5.718, 0.02, 5.98], [2.946, 6.941, 5.629], [4.565, 6.209, 15.598], [8.084, 9.069, 19.401], [6.4, 9.084, 22.774], [10.154, 7.114, 16.07], [3.679, 7.303, 18.552], [6.398, 3.837, 22.775], [8.154, 7.733, 20.921], [8.151, 3.511, 24.586], [8.15, 8.762, 24.587], [4.648, 4.952, 23.069], [4.571, 7.698, 20.83], [8.072, 5.127, 20.791], [9.846, 6.396, 20.433], [9.899, 9.085, 22.771], [1.157, 1.069, 24.534], [8.149, 10.2, 23.061], [1.15, 3.776, 19.099], [2.87, 1.182, 20.414], [4.767, 8.938, 19.278], [9.902, 1.111, 22.58], [4.651, 1.069, 24.533], [2.896, 3.838, 22.776], [1.137, 2.396, 20.531], [9.954, 4.85, 19.122], [4.65, 10.199, 23.062], [4.575, 2.387, 20.749], [1.147, 3.509, 24.594], [3.05, 2.476, 18.816], [1.07, 7.471, 19.546], [6.399, 6.361, 22.584], [2.899, 7.615, 24.165], [10.05, 9.87, 19.154], [2.899, 2.362, 24.161], [0.05, 8.352, 17.843], [9.9, 2.365, 24.162], [9.153, 2.387, 19.288], [6.874, 9.475, 16.404], [1.145, 8.762, 24.588], [1.149, 4.95, 23.068], [6.484, 5.83, 15.481], [7.192, 4.475, 14.082], [2.902, 1.115, 22.574], [2.015, 8.686, 16.946], [2.808, 6.56, 20.4], [4.645, 3.509, 24.589], [6.412, 6.445, 20.461], [6.25, 1.196, 20.448], [9.902, 3.834, 22.775], [8.142, 1.072, 24.531], [1.308, 10.439, 20.985], [1.155, 6.322, 24.538], [1.148, 10.201, 23.06], [6.388, 10.328, 18.9], [2.904, 6.365, 22.581], [2.898, 9.09, 22.779], [9.899, 6.361, 22.584], [8.151, 6.321, 24.539], [1.148, 5.316, 20.998], [4.692, 3.8, 19.222], [6.398, 1.112, 22.575], [4.65, 8.759, 24.587], [6.4, 7.613, 24.166], [8.108, 0.133, 20.882], [6.535, 2.74, 19.253], [9.9, 7.617, 24.163], [4.671, 5.135, 20.843], [4.612, 10.378, 20.837], [6.397, 2.364, 24.159], [8.151, 4.951, 23.066], [4.65, 6.318, 24.543], [2.782, 5.042, 19.071], [6.322, 5.188, 18.799], [7.363, 9.406, 14.42], [10.064, 0.995, 20.417], [2.616, 0.507, 16.316], [2.044, 3.273, 14.693], [9.152, 7.317, 18.716], [8.58, 9.376, 17.285], [10.494, 2.298, 13.32], [1.187, 5.444, 16.862], [3.912, 4.226, 17.124], [0.998, 2.84, 17.378], [6.879, 7.509, 16.351], [10.295, 5.585, 16.129], [3.044, 9.83, 17.16], [5.429, 2.698, 14.644], [4.806, 1.928, 16.907], [7.556, 8.294, 13.403], [6.438, 7.877, 19.0], [4.522, 9.363, 16.959], [3.043, 10.185, 18.707], [6.926, 1.094, 16.008], [6.747, 3.598, 16.623], [9.092, 8.07, 13.149], [3.216, 6.07, 17.039], [2.746, 2.598, 16.512], [8.102, 4.021, 18.606], [6.027, 2.323, 16.087]]}, "structure_after_r2SCAN": {"cell_angstrom": [10.5, 10.5, 30.0], "elements": "O Si O Si O O O O O O Si O Si O O O O Si O Si O O O Si O O Si O O O O Si Si Si O O Si O Si O O O O O O O Si Si Si O Si O Si Si O Si O O O O Si O Si Si O O O O O O Si O O Hf O O O O O O O Hf O O Hf O O Hf Hf Hf Hf O O O O O Hf O O O O O Hf O Hf Hf Hf O Hf O Hf Hf O O O Hf O Hf Hf O O O O Hf O O O O O O Hf O O Hf O O Hf O O Hf Hf O O O O Zr O O O O O O O O O P P O O P O O O O O O Zr Zr Zr P", "tags": "10001100010110110101101110011001111100011100111000100111100001000000010011211212221112221112221121211221212112211211211221221222211222112112221111111111111111111111111111", "positions_angstrom": [[1.125, 3.811, 9.686], [8.499, 0.38, 6.629], [6.005, 5.307, 8.222], [9.253, 5.872, 7.164], [6.428, 2.334, 12.25], [7.019, 3.498, 9.991], [2.183, 1.842, 8.41], [8.112, 10.235, 8.072], [0.698, 2.908, 6.49], [6.275, 8.939, 9.494], [9.8, 2.844, 7.337], [10.41, 4.792, 14.465], [1.0, 2.223, 9.452], [5.594, 0.103, 7.603], [1.328, 6.271, 10.338], [8.818, 1.886, 11.253], [1.512, 9.627, 8.079], [6.446, 7.854, 10.663], [10.091, 1.973, 8.673], [9.12, 6.784, 10.025], [4.528, 4.441, 10.107], [7.318, 10.379, 5.617], [6.672, 0.941, 9.99], [4.508, 5.482, 11.404], [6.882, 8.709, 12.01], [7.854, 5.862, 6.332], [1.434, 7.113, 6.315], [10.111, 10.279, 12.272], [2.79, 8.318, 10.067], [1.994, 0.681, 6.05], [9.397, 4.352, 7.703], [10.243, 8.7, 12.014], [10.186, 1.364, 11.946], [0.636, 4.892, 10.758], [1.256, 8.138, 12.258], [5.23, 6.862, 10.934], [5.011, 2.874, 6.414], [5.503, 6.865, 6.114], [4.252, 7.87, 6.122], [7.604, 6.788, 10.479], [9.825, 8.17, 10.54], [0.923, 1.479, 10.876], [9.069, 6.907, 8.428], [4.816, 9.271, 5.406], [7.05, 6.859, 13.698], [3.174, 6.26, 11.961], [6.01, 3.49, 13.312], [2.5, 8.381, 8.47], [2.096, 2.129, 6.806], [8.59, 2.023, 6.607], [2.192, 7.302, 11.203], [5.71, 4.23, 5.833], [5.738, 3.947, 9.098], [0.789, 3.641, 13.645], [8.874, 5.043, 16.37], [7.268, 2.155, 10.882], [9.592, 5.342, 10.614], [1.685, 7.072, 7.935], [0.053, 6.23, 6.196], [9.991, 10.393, 6.323], [1.025, 9.971, 6.549], [4.956, 4.525, 12.621], [6.66, 10.376, 8.785], [6.28, 5.552, 6.621], [3.852, 8.416, 7.589], [5.303, 1.534, 5.532], [3.381, 3.003, 6.38], [5.571, 2.79, 7.959], [1.128, 8.597, 5.72], [1.023, 4.379, 12.223], [5.718, 0.02, 5.98], [2.946, 6.941, 5.629], [4.703, 5.991, 15.444], [8.117, 8.748, 19.052], [6.403, 8.715, 22.372], [9.987, 7.136, 15.579], [3.604, 7.072, 18.165], [6.4, 3.468, 22.373], [8.208, 7.4, 20.554], [8.153, 3.142, 24.184], [8.152, 8.393, 24.185], [4.65, 4.582, 22.667], [4.539, 7.348, 20.439], [8.07, 4.791, 20.362], [9.879, 6.131, 20.035], [9.901, 8.716, 22.368], [1.159, 0.7, 24.132], [8.151, 9.831, 22.659], [1.116, 3.476, 18.793], [2.85, 0.862, 20.016], [4.745, 8.62, 18.897], [9.904, 0.741, 22.178], [4.653, 0.7, 24.131], [2.899, 3.469, 22.374], [1.155, 2.063, 20.214], [9.965, 4.636, 18.683], [4.653, 9.83, 22.66], [4.562, 2.019, 20.27], [1.15, 3.14, 24.192], [2.931, 2.222, 18.439], [1.071, 7.202, 19.276], [6.402, 5.992, 22.182], [2.901, 7.246, 23.763], [10.094, 9.58, 18.822], [2.901, 1.993, 23.759], [0.061, 8.136, 17.442], [9.902, 1.995, 23.76], [9.312, 2.152, 18.892], [6.889, 9.419, 16.225], [1.147, 8.393, 24.186], [1.152, 4.58, 22.666], [6.671, 5.71, 15.446], [7.157, 4.344, 13.967], [2.904, 0.746, 22.171], [1.988, 8.55, 16.54], [2.782, 6.245, 20.016], [4.647, 3.14, 24.187], [6.377, 6.107, 20.084], [6.25, 0.863, 20.054], [9.905, 3.465, 22.373], [8.145, 0.703, 24.129], [1.314, 10.102, 20.598], [1.158, 5.952, 24.135], [1.15, 9.832, 22.658], [6.409, 10.044, 18.441], [2.906, 5.996, 22.179], [2.9, 8.72, 22.377], [9.901, 5.992, 22.182], [8.153, 5.952, 24.137], [1.143, 4.941, 20.594], [4.705, 3.46, 18.767], [6.4, 0.742, 22.173], [4.653, 8.39, 24.185], [6.403, 7.244, 23.764], [8.107, -0.181, 20.482], [6.642, 2.511, 19.06], [9.902, 7.248, 23.761], [4.681, 4.765, 20.44], [4.633, 10.026, 20.448], [6.4, 1.995, 23.757], [8.154, 4.582, 22.664], [4.652, 5.949, 24.141], [2.746, 4.773, 18.653], [6.284, 4.951, 18.374], [7.437, 9.338, 14.273], [10.085, 0.686, 20.045], [2.719, 0.34, 15.926], [2.127, 3.288, 14.444], [9.189, 7.07, 18.32], [8.654, 9.208, 16.982], [10.474, 2.264, 13.267], [1.022, 5.607, 16.564], [3.9, 3.992, 16.755], [1.006, 2.828, 16.921], [6.816, 7.487, 16.184], [10.171, 5.628, 15.767], [3.061, 9.637, 16.776], [5.305, 2.632, 14.594], [4.939, 1.821, 16.927], [7.603, 8.194, 13.303], [6.436, 7.608, 18.744], [4.513, 9.138, 16.596], [3.04, 9.963, 18.324], [6.91, 0.981, 15.681], [6.867, 3.399, 16.443], [9.129, 8.006, 12.999], [3.186, 5.837, 16.663], [2.758, 2.405, 16.19], [8.132, 3.767, 18.327], [6.052, 2.193, 15.937]]}, "run_times": ["melt and quench of 2 cells with the learned potential PET-MAD, 64 runs (170 atoms): 2,089 to 5,265 s each on 4 vCPUs (AMD EPYC, Intel Xeon).", "r²SCAN relaxation, 128 runs (170 atoms): 126 to 1,198 s each on 16 vCPUs (AMD EPYC, Intel Xeon).", "HSE06 single point, 4 runs (170 atoms): 763 to 935 s each on 16 vCPUs (Intel Xeon)."]}